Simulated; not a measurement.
{"formula": "Sr2TaNiS5", "space_group": "P2_1", "property": "relaxed structure and formation energy", "method": {"name": "r²SCAN", "program": "dft", "known_error": "On compounds other than oxides and halides in our tests, it missed measured formation enthalpies by 0.06 eV per atom and volumes by 1.6% on average. Its competing phases and elements may have used any of our builds. Put on one zero, their energies agreed within 0.13 meV per atom in nine of ten, but about one magnetic run in fifty ended in another state."}, "notes": ["A learned potential took the relaxation's first steps, and DFT finished it. No distortion of lower symmetry was looked for, except any that an order of spins or orbitals brings, so the crystal may be unstable against one.", "The values with spin–orbit coupling rest on a further run, with no atom moved and the spins started along c. All the others leave it out.", "The hull is built from a list of measured and predicted phases of these elements, in the same method. Most of those were relaxed by a learned potential and then loosely by DFT, which in a few left the potential's cell as it was.", "In our tests the cohesive energies of 22 transition metals missed by 0.4 eV per atom on average, and a compound carries its elements' errors in proportion.", "A label such as Sr1 counts that element's sites, in the structure's order.", "Our list of phases has no other structure of this formula, so none was compared.", "Its gap is called direct or indirect in the zone of the magnetic cell, which is twice as large as the crystal's primitive cell and folds its bands.", "r²SCAN's large moments can open a gap in a chalcogenide or pnictide of Fe, Co or Ni that is really a metal, as FeSe is, though a real gap may also be over twice as wide.", "r²SCAN can choose the wrong magnetic order, or give one to a crystal that really has none."], "caution": "Some of these results are doubtful; see the notes after them.", "values": {"formation_energy_eV_per_atom": -1.545, "energy_above_hull_meV_per_atom": 82, "cohesive_energy_eV_per_atom": 4.99, "band_gap_eV": 0.3, "gap_is_direct": false, "least_direct_gap_eV": 0.43, "density_g_per_cm3": 4.94, "volume_Å3_per_atom": 21.48, "magnetic_order": "antiferromagnetic", "kind_of_order_is_decided_in_this_method": true, "net_moment_μB_per_formula_unit": 0.0, "formation_energy_with_spin_orbit_eV_per_atom": -1.543, "band_gap_with_spin_orbit_eV": 0.28, "dimensions_of_bonding": 3, "is_polar": true, "nearest_neighbours_Å": {"Ni–S": 2.19, "Ta–S": 2.37, "Sr–S": 2.89}, "neighbours": {"Sr1, Sr3 and Sr4": "8 S at 2.90 to 3.50 Å [more S from 4.10 Å]", "Sr2": "8 S (7 at 2.89 to 3.12 and 1 at 3.60 Å) [1 more S at 3.98 Å]", "Ni1": "4 S at 2.19 to 2.26 Å and 2 Ta at 2.72 and 2.73 Å [NiS₄ tetrahedron, angles 103 to 115°]", "Ni2": "4 S at 2.20 to 2.30 Å and 2 Ta at 2.99 and 3.18 Å [NiS₄ tetrahedron, angles 100 to 119°]", "Ta1": "6 S at 2.38 to 2.64 Å and 2 Ni at 2.72 and 3.18 Å [TaS₆ octahedron, uneven bonds, angles 80 to 100°]", "Ta2": "6 S at 2.37 to 2.58 Å and 2 Ni at 2.73 and 2.99 Å [TaS₆ octahedron, angles 82 to 100°]", "S1 and S10": "2 Ni at 2.24 to 2.30 Å, 1 Ta at 2.37 to 2.38 Å and 2 Sr at 3.41 to 3.60 Å", "S2 and S9": "2 Ta at 2.45 to 2.58 Å (90 to 99° apart) and 3 Sr at 3.05 to 3.12 Å", "S3 and S8": "1 Ni at 2.19 to 2.28 Å, 2 Ta at 2.49 to 2.64 Å and 3 Sr at 3.11 to 3.30 Å", "S4 and S7": "1 Ta at 2.52 to 2.53 Å and 4 Sr at 2.94 to 2.99 Å", "S5 and S6": "1 Ni at 2.20 to 2.26 Å and 4 Sr at 2.89 to 2.94 Å"}, "shortest_distances_of_other_pairs_Å": {"Ta–Ta": 3.54, "Sr–Ni": 3.64, "Ni–Ni": 3.66, "Sr–Sr": 3.67, "Sr–Ta": 3.87}, "lowest_mixture_of_other_formulas": [{"formula": "SrS", "space_group": "Fm-3m", "share_of_atoms": 0.407, "formation_energy_eV_per_atom": -2.464, "structure_is_from": "the Materials Project"}, {"formula": "Ta2Ni3S8", "space_group": "Pbam", "share_of_atoms": 0.361, "formation_energy_eV_per_atom": -0.871, "structure_is_from": "the Materials Project"}, {"formula": "SrTa3S6", "space_group": "R32", "share_of_atoms": 0.185, "formation_energy_eV_per_atom": -1.555, "structure_is_from": "our own calculations"}, {"formula": "Ni3S2", "space_group": "R32", "share_of_atoms": 0.046, "formation_energy_eV_per_atom": -0.432, "structure_is_from": "the Materials Project"}], "energy_above_that_mixture_meV_per_atom": 82}, "structure": {"cell": {"a": 7.472, "b": 12.052, "c": 8.787, "beta": 102.24}, "sites": [["Sr", "2a", 0.055, 0, 0.2265], ["Sr", "2a", 0.0639, 0.6374, 0.2394], ["Sr", "2a", 0.4401, 0.502, 0.7626], ["Sr", "2a", 0.4429, 0.1356, 0.7542], ["Ni", "2a", 0.2088, 0.7569, 0.8307], ["Ni", "2a", 0.2946, 0.2541, 0.1328], ["Ta", "2a", 0.0779, 0.3343, 0.3878], ["Ta", "2a", 0.396, 0.8302, 0.6152], ["S", "2a", 0.027, 0.3527, 0.1122], ["S", "2a", 0.1447, 0.977, 0.5802], ["S", "2a", 0.1501, 0.687, 0.5946], ["S", "2a", 0.1709, 0.3206, 0.6807], ["S", "2a", 0.2487, 0.6048, 0.9848], ["S", "2a", 0.253, 0.0949, 0.0068], ["S", "2a", 0.3307, 0.8235, 0.3213], ["S", "2a", 0.3456, 0.1921, 0.3832], ["S", "2a", 0.3499, 0.47, 0.4105], ["S", "2a", 0.4632, 0.861, 0.888]], "relaxed_in": "r²SCAN", "before_relaxation": {"source": "a calculated one from the Alexandria database", "space_group": "Cmc2_1", "cell": {"a": 3.697, "b": 17.398, "c": 12.039}, "sites": [["Sr", "4a", 0, 0.1178, 0], ["Sr", "4a", 0, 0.1208, 0.3643], ["Ni", "4a", 0, 0.4211, 0.246], ["Ta", "4a", 0, 0.1912, 0.6721], ["S", "4a", 0, 0.054, 0.6473], ["S", "4a", 0, 0.2935, 0.0284], ["S", "4a", 0, 0.3013, 0.3151], ["S", "4a", 0, 0.3378, 0.6792], ["S", "4a", 0, 0.4932, 0.4004]]}}, "notes_on_the_results": {"notes": ["The crystal's relaxation began in space group Cmc2_1 with 18 atoms in the primitive cell, and didn't keep that symmetry.", "Through their 8 S, Sr1 and Sr3 each share faces with 3 Sr, edges with 3 Sr, 2 Ni and 3 Ta, and corners with 4 Sr, 2 Ni and 3 Ta. Through their 8 S, Sr2 and Sr4 each share faces with 3 Sr and 1 Ta, edges with 3 Sr and 2 Ta, and corners with 4 Sr, 5 Ni and 2 Ta. Through its 4 S, each Ni shares edges with 2 Sr and 2 Ta, and corners with 7 Sr and 2 Ni (Ni–S–Ni 109 to 115°). Through its 6 S, each Ta shares a face with 1 Sr, edges with 5 Sr, 2 Ni and 2 Ta, and corners with 5 Sr.", "The formation energy is relative to fcc Sr (ferromagnetic in r²SCAN, unlike the real metal; the moments lower that metal by about 8 meV per Sr atom), ferromagnetic fcc Ni, bcc Ta and orthorhombic S₈.", "The pattern of the opposed spins is in doubt, since the order that was lowest in rougher runs seems to lack a change of structure by which the ground state gained.", "Against the structure on which the magnetic orders were first compared, the lowest one's relaxation shifts atoms by up to 0.20 Å."]}, "run_times": {"relaxation_and_ground_state": ["The learned potential PET-OMat, first guess at the structure, which DFT may not use (18 atoms): 9 s on 4 vCPUs (Intel Xeon).", "r²SCAN single point, 2 runs (18 atoms): 31 s (80 k-points, light settings) and 37 s (24 k-points, spin-polarised) on 4 vCPUs (Intel Xeon).", "r²SCAN single point, 22 runs (spin-polarised): from 17 s (18 atoms, 80 k-points, light settings) to 12 min (72 atoms, 80 k-points) on 16 vCPUs, summing to 59 min.", "r²SCAN relaxation, 7 runs: from 20 s (18 atoms, 120 k-points, 6 steps) to 21 min (72 atoms, 36 k-points, spin-polarised, 13 steps) on 16 vCPUs, summing to 53 min.", "r²SCAN single point (36 atoms, 40 k-points, spin-polarised, light settings): 8.9 min on 16 vCPUs (Intel Xeon).", "r²SCAN single point with band energies, 3 runs (72 atoms, spin-polarised): from 2.2 min (12 k-points, bands at 14 k-points) to 15 min (80 k-points, bands at 38 k-points) on 16 vCPUs (Intel Xeon), summing to 30 min.", "r²SCAN+SOC single point with band energies (72 atoms, 12 k-points, bands at 14 k-points): 10 min on 16 vCPUs (Intel Xeon).", "Together these used 43 vCPU-hours."]}}